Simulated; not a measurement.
{"film": "W", "face": "W(110)", "precursor": "W(CH3)6", "co_reactants": ["O3", "H2"], "about": "A calculated cycle of thermal atomic layer deposition (ALD), in growth on one face of the film itself, so it says nothing of nucleation on another material. Its values are calculated, and use a measurement only where they say so. The precursor and the process may never have been tried, and volatility wasn't calculated. * marks an adsorbed species, (g) a gas and (s) a solid. Formulas show which atoms are joined, and no multiple bonds.", "caveat": "In rev-vdW-DF2's tests of this slab with Cl, CO and an adatom, a finer k-mesh than the energies' moved an energy of adsorption by up to 0.04 eV (2.1%), a wider cell (where the site was the same) by 0.010 eV (0.5%), and more held layers by 0.02 eV (0.8%), where the percentages are of those energies' mean size.", "series": ["Thermal ALD on W(110) with O3 and then H2, in which the metal's precursor changes", "Thermal ALD on W(110) from W(CH3)6, in which the co-reactant changes", "Thermal ALD from W(CH3)6 and O3 and then H2, in which the film or its face changes"], "conditions": "W(CH3)6 at 10 Pa for 2 s, then O3 at 100 Pa for 10 s, then H2 at 100 Pa for 10 s, each followed by 5 s in vacuum.", "method": {"slab": "The slab was cut from the crystal at rev-vdW-DF2's lattice (a = 3.172 Å), and is 6.7 Å thick, with its lowest 50% of atoms held.", "dft": "Plane-wave PAW DFT in our DFT code. Each adsorbed fragment and each step was calculated alone on a slab about 11 to 14 Å wide. Learned potentials proposed poses and paths, and rev-vdW-DF2 gave the structures and the adsorbates' harmonic vibrations. r²SCAN+rVV10, optB88-vdW and RPBE are single points on those. optB88-vdW is close kin to rev-vdW-DF2, so their agreement shows little. RPBE has no dispersion, and can leave a molecule unbound on those structures, which acts as a false barrier to its landing, so its kinetics means little for bulky precursors.", "network": "The steps were listed by rule: the loss of each ligand, the scissions of small fragments, chosen transfers of H and of ligands, and the ways to volatile products. A step outside that list may be faster. A metal complex or silane that any of our cycles doses is taken only in the pose in which it lands, even where a step makes it on the face. Some have a form that is lower by 0.2 to about 2 eV, so such a step can be far too slow. No step here joins C* to C2*, which can matter. ", "rates": "Harmonic transition-state theory, on the adsorbates' own modes less a saddle's lowest, with those under 50 cm⁻¹ raised to that, and ideal gases with their full entropy. There's no tunnelling, and equivalent paths count once. Diffusion and a molecule's landing in its adsorbed state are assumed to have no barrier. An atom joins or leaves a solid, with no barrier, as a bare adatom. On a flat face a lone one usually lies well above the solid, so the last ligand may leave more easily at a real step or island. A metal atom can also do so with one of the face's O, as at a kink, and in a further run with one halogen. Either can give etching, which may or may not be real. Where DFT's layers of a compound film's own elements, or of Al or Zn, gather into islands, atoms also pass straight between those and the solids, which can speed etching as well as growth, though a step's values are a lone adatom's. Other atoms first have to leave theirs.", "simulation": "Our own mean-field rate equations, with 15 sites a nm² and nothing fitted to measurements, ran from the clean face for up to 100 cycles. Residues can go on building up for thousands, so even a growth that isn't marked as still changing may later fall, or stop. By-products never return, one with a metal, Si or B but no C or H leaves no faster than its vapour pressure in that functional allows (where it isn't also a reactant, and the calculated solids and 100 Pa of O2 can make it up; RPBE's is often many powers of ten above the others', and can give false etching), and the face keeps its structure. In a cycle, residues stay on top and block the face, and a solid that their chemical potentials favour is only noted. The precursor was also run by itself, on the steps that all its cycles on this face share, and once more with its metal's carbides, nitrides, oxides and phosphides free to grow and one atomic layer of the film within reach. Any carbon of its own can also become graphite, with no barrier, in a third such run, and in no other. In those three its own O, and its N except on a nitride, are crowded as its other fragments are. No other solid has a surface of its own, so the model can miss the growth of an oxide that ends a real window. The cycles ended sooner only where they repeated exactly, or were very slow to integrate. Any others are marked as still changing if their deposit varied by over 5% plus 0.005 atoms a nm² in the last 30, unless they swing. A swing's mean can depend on the time steps. Bare foreign adatoms that are under 1e-20 a site name no solid, unless the face also holds islands of them, or bare carbon chains.", "crowding": "A fragment's binding weakens as in DFT's layers of it, or of one with the same two or more atoms other than H, and steeply beyond the densest, which a small cell can make too sharp for a large ligand. Any other, and NH3, is raised by the layer's spreading pressure times its van der Waals footprint, and if it's volatile by at most its binding. Any attraction in DFT's layers is left out, unless single atoms gather into islands. A gas with a calculated vapour pressure counts as volatile above 1e-4 Pa, a sharp switch that can itself start or stop the growth. Only this cycle's own layers lend their curves, so another cycle on this face may crowd the same fragment differently. A molecule that may lie on top of the layer takes almost no room, so one that evaporates slowly can pile up past a layer. A metal complex's saddle is raised as its reactants are, and any other by the mean of its two sides. There are no hydrogen bonds between unlike species, so NH3 and H2O are hindered too much. In 5678 of our rev-vdW-DF2 calculations of a fragment or a saddle in a layer of another, made after this rule was chosen, the mean rise was 0.52 eV, and 0.80 eV by this rule, whose mean error was 0.50 eV (77% of the rises' mean size). 40% of those layers were of O, CO, Cl or F, and 75% on pure metals. A full layer can jam, since a step's products need their whole size in it, which can give a false lack of growth. Growth can be very sensitive to those sizes: making one residue 7% smaller cut one cycle's a hundredfold, and giving fragments that differ only in H their own sizes, in place of one, moved some onsets by over 200 K, in several functionals alike. The model also assumes that H crowds only H, that bare metal atoms crowd only each other, that a co-reactant's own O, N, halogen, Si, B, Al or Zn species crowd only each other (but for O beside a halide or oxide precursor), and that all the rest crowd each other. In DFT's layers those groups do crowd each other. The assumption stands in for a real layer's defects and for reactions on top of it, so the groups' amounts can add up to more than a real face holds. One further run has a single group."}, "checks_against_measurements": ["This model missed our pass mark against published processes (70% of each outcome right, and temperatures within 50 K, better than guessing their median and 75% in order). So did an earlier version, whose cases guided its changes. It ran at its own doses, on flat faces, and is fitted to no case, but wasn't built blind to any. Growth counted, self-limited or not, at any temperature that the paper tried, unless one foreign solid stayed favoured. The figures are rev-vdW-DF2's. Its new cases are too few for a pass. Of 6 processes that grew the metal, it grew it in 3, but all of those are just old cases with one more dose. In 6 that grew an oxide or a nitride, it grew no metal, but nothing else either. For 7 precursors, its temperatures of decomposition were a mean 219 K from the published ones (42% of the absolute temperature; +162 K with its sign), or 120 K (23%; +40 K) if their carbon can become graphite, against 85 K for guessing their median. Many of the published ones are only upper bounds, and one is disputed. On the old cases, which are no test of the changes, it grew the metal in 19 of the 24 that did (RPBE in 4, and rev-vdW-DF2 in 2 if every adsorbate crowds every other), and wrongly in 3 of the 11 that didn't. It was off by 78 K (16%; +58 K) in 18 lowest reported temperatures of growth, against 47 K for guessing, and by 267 K (50%; +255 K) in 8 of decomposition, or 126 K (24%; +37 K) with graphite, against 86 K. Temperatures outside 50 to 650 °C count as those ends, and without graphite 9 of the 15 precursors didn't decompose below 650 °C. Most of the processes that grew the metal burn the ligands of Ru, Rh or Ir, and none confirms the model's growth from a chloride, or of a silicide or an aluminide.", "The model also missed our pass mark on published processes for Co, Cu, Ni, Pt, W and four nitrides, with no silicide or aluminide among them. They were listed beforehand, but the model was then changed after runs on closely related cycles, and a few weren't calculated. In rev-vdW-DF2 it grew the metal in 13 of 15 that did (7 if every adsorbate crowds every other, and 4 in RPBE), though two of those were only a Cu precursor's own decomposition. The count stayed at 13 until more of nitrogen's steps were added, which made it 14, but that came after these results had been seen, so the gain is no test. It grew the metal in just 2 of 12 more that had been set aside as poorer tests. It grew a conducting nitride in 2 of 10 that did, and only from 450 °C. Of 28 that gave an oxide, another nitride or nothing, it wrongly grew the conductor in 11 (4 with that crowding), and nothing in 14. With O₂ or O₃ as the only co-reactant, all 12 processes of Co, Cu, Ni and W really gave oxides, but it gave the metal in 7. It was off by a mean 122 K (23% of the absolute temperature; +89 K with its sign) in 11 lowest reported temperatures of growth, most of all on the nitrides, against 79 K for guessing their median. In 11 temperatures of decomposition, many only bounds and none on Cu or Ni, it was off by 264 K (51%; +264 K), or 135 K (26%; +84 K) with graphite, against 66 K. Those figures count as 650 °C the 2 that didn't grow below that, and the 7 that didn't decompose (1 with graphite).", "Against the tabulated enthalpies of 26 whole reactions of 12 precursors (halides, carbonyls and RuO₄), for each molecule of precursor, the mean absolute error was 1.57 eV (47% of the mean size) in rev-vdW-DF2, 1.59 (47%) in r²SCAN+rVV10, 1.94 (57%) in optB88-vdW and 1.76 (52%) in RPBE. Every one was too far uphill in every method, so the methods' spread doesn't show this error. VASP repeated three of them in all but RPBE, and was a further 0.05 to 0.36 eV uphill (2% to 13% of the error). In rev-vdW-DF2, 93 differences between them of over 0.3 eV (5.1 on average) were 15% off, and 95% had the right sign. So rev-vdW-DF2 missed our pass mark (0.5 eV and 15%). For 3 that burn two precursors' ligands, the mean absolute error was 5.53 eV (8.9% of the mean size) in rev-vdW-DF2, 4.46 (7.1%) in r²SCAN+rVV10, 5.67 (9.1%) in optB88-vdW and 4.88 (7.8%) in RPBE. So rev-vdW-DF2 missed our pass mark (the same).", "Against 15 barriers of small molecules on Ru, Rh, Ir and NiAl, derived from measurements (three are those of functionals that match molecular beams, one of them RPBE), the mean absolute error was 0.41 eV (46% of the mean size) in rev-vdW-DF2, 0.50 (55%) in r²SCAN+rVV10, 0.35 (39%) in optB88-vdW and 0.16 (18%) in RPBE. On average rev-vdW-DF2 put the 7 from the gas 0.56 eV (77%) too low, the 5 splittings on the surface 0.29 eV (31%) too low and the 3 recombinations 0.28 eV (22%) too high. In rev-vdW-DF2, 29 differences between them of over 0.2 eV (0.87 on average) were 58% off, and 86% had the right sign. So rev-vdW-DF2 missed our pass mark (0.2 eV and 25%, with differences under 50% off and 85% right in sign). RPBE met it. Trends between faces are barely tested. No measured case had a halogen, a precursor or a large ligand, or was on Mo or a silicide.", "Against 9 binding energies of H, O and small molecules on Ru, Rh and Ir, derived from measurements, the mean absolute error was 0.33 eV (29% of the mean size) in rev-vdW-DF2, 0.49 (43%) in r²SCAN+rVV10, 0.33 (29%) in optB88-vdW and 0.29 (25%) in RPBE. In rev-vdW-DF2, all of them were too strong. RPBE's error is mostly that of NH₃ and two alkanes, which it binds too weakly or not at all. In rev-vdW-DF2, 7 differences between them of over 0.2 eV (0.61 on average) were 25% off, and 100% had the right sign. So rev-vdW-DF2 missed our pass mark (0.2 eV and 25%, with differences under 50% off and 85% right in sign). Trends between faces are barely tested. No measured case had a halogen, a precursor or a large ligand, or was on Mo or a compound."], "this_network": {"fragments": 50, "steps": {"with a saddle": 93, "with no saddle on their lowest proposed path": 1, "with an estimated top": 3, "dropped, since a fragment of theirs falls apart by itself": 1}, "layers": 10}, "how_steps_are_given": "Each functional's list is the reaction energy and the barrier (electronic, in eV), and log10 of the rate constant per second at 200, 300 and 400 °C. All are for the bare face, and count from reactants that lie apart, so crowding changes them. A rate is the constant times each reactant's coverage, and a landing's is for one site at its dose's pressure. The bonds and the prefactor are rev-vdW-DF2's, and the prefactor goes with the electronic barrier at 300 °C. The lists of fastest steps rank only scissions, chosen transfers and desorption, and not additions or most other reverse steps, which may be faster.", "cycle": {"simulation": "rev-vdW-DF2's at 300 °C", "outcome": "self-limited growth", "its last cycle's balance for each W atom, to two figures, without traces but with side reactions, which an endless supply of gas can make huge": "W(CH3)6(g) + 6.9e+06 O3(g) → W(s) + 6 CO2(g) + 6.7 H2(g) + 1e+07 O2(g) + 2.3 H2O(g)", "route": "One closed route along that cycle's net flows, for one unit of W. Others run beside it, so its net reaction needn't be the balance. On balance this route takes up no H2.", "net": {"reaction": "W(CH3)6(g) + 12 O3(g) → W(s) + 6 CO2(g) + 9 H2(g) + 12 O2(g)", "electronic energy, and free energy at 200, 300 and 400 °C with each gas at 1 bar, in eV": {"rev-vdW-DF2": [-40.19, -49.91, -51.67, -53.43], "r²SCAN+rVV10": [-45.02, -54.74, -56.5, -58.26], "optB88-vdW": [-40.76, -50.47, -52.24, -53.99], "RPBE": [-41.78, -51.5, -53.27, -55.02]}, "agreement": "The functionals agree on the sign at 300 °C, where they differ by up to 4.83 eV, or 9% of its mean size.", "by_other_methods": {"about": "Enthalpy at 298 K, partly from measurement. The gases and the solid's free atoms are in each method, in Gaussians, with rev-vdW-DF2's vibrations. The atoms condense by their elements' measured enthalpies of sublimation (CRC Handbook, 2000), and a compound forms from its elements in rev-vdW-DF2. It has no spin–orbit coupling, whose lowering of a heavy atom would put deposition further downhill. No rate or simulation uses it. Against the tabulated enthalpies of 12 reductions of gaseous halides and oxides by H₂, the mean absolute error was 0.46 eV (20% of the mean size) in ωB97M-V, 0.55 (23%) in ωB97M(2) and 0.35 (15%) in CCSD(T). So ωB97M-V missed our pass mark (0.5 eV and 15%). On the 26 reactions by which the slabs' methods were checked, the mean absolute error was 0.72 eV (21% of the mean size) in ωB97M-V, 0.85 (25%) in ωB97M(2) and 0.32 (9.4%) in CCSD(T). On the 3 that burn ligands, the mean absolute error was 1.68 eV (2.7% of the mean size) in ωB97M-V, 1.68 (2.7%) in ωB97M(2) and 0.32 (2.1%) in CCSD(T) (on the 1 that gave a value). No scored case had Rh or Ir.", "enthalpy_at_25_°C_eV": {"CCSD(T)": -45.66, "ωB97M-V": -49.2, "ωB97M(2)": -48.5}}}, "doses": [{"dose": "W(CH3)6", "sum": "W(CH3)6(g) → W(s) + 9 H2(g) + 3 C2*", "steps": [{"step": "W(CH3)6(g) → W(CH3)6*", "rev-vdW-DF2": [-0.84, 0.0, 3.7, 3.6, 3.6], "r²SCAN+rVV10": [-1.05, 0.0, 3.7, 3.6, 3.6], "optB88-vdW": [-0.88, 0.0, 3.7, 3.6, 3.6], "RPBE": [0.32, 0.32, -3.2, -2.5, -2.0]}, {"step": "W(CH3)6* → W(CH3)5* + CH3*", "rev-vdW-DF2": [-4.26, 0.04, 11.7, 11.7, 11.8], "r²SCAN+rVV10": [-4.71, 0.02, 12.0, 12.0, 12.0], "optB88-vdW": [-3.77, 0.09, 11.2, 11.3, 11.4], "RPBE": [-3.08, 0.17, 10.4, 10.6, 10.8], "bonds_at_the_saddle": "W–C 2.31 Å", "log10_prefactor": 12.1}, {"step": "W(CH3)5* → W(CH3)4* + CH3*", "note": "Its lowest proposed path had no saddle. Any further barrier is the height of a pose on that path over the lowest one.", "rev-vdW-DF2": [-0.69, 0.07, 12.4, 12.5, 12.6], "r²SCAN+rVV10": [-0.83, 0.05, 12.6, 12.6, 12.7], "optB88-vdW": [-0.68, 0.04, 12.6, 12.7, 12.7], "RPBE": [-0.68, 0.0, 13.0, 13.0, 13.0], "log10_prefactor": 13.1}, {"step": "W(CH3)4* → W(CH3)3* + CH3*", "rev-vdW-DF2": [-0.65, 0.05, 12.5, 12.6, 12.7], "r²SCAN+rVV10": [-0.73, 0.03, 12.7, 12.8, 12.8], "optB88-vdW": [-0.64, 0.06, 12.5, 12.5, 12.6], "RPBE": [-0.88, 0.04, 12.6, 12.7, 12.7], "bonds_at_the_saddle": "W–C 2.95 Å", "log10_prefactor": 13.0}, {"step": "W(CH3)3* → W(CH3)2* + CH3*", "rev-vdW-DF2": [-0.95, 0.19, 10.7, 11.0, 11.3], "r²SCAN+rVV10": [-1.1, 0.2, 10.6, 10.9, 11.2], "optB88-vdW": [-0.83, 0.18, 10.8, 11.1, 11.4], "RPBE": [-0.74, 0.22, 10.4, 10.8, 11.1], "bonds_at_the_saddle": "W–C 2.71 Å", "log10_prefactor": 12.7}, {"step": "W(CH3)2* → W(CH2)(CH3)* + H*", "rev-vdW-DF2": [-0.2, 0.4, 10.0, 10.6, 11.0], "r²SCAN+rVV10": [-0.32, 0.43, 9.7, 10.3, 10.8], "optB88-vdW": [-0.07, 0.43, 9.7, 10.3, 10.8], "RPBE": [-0.02, 0.44, 9.6, 10.2, 10.7], "bonds_at_the_saddle": "C–H 1.62 Å", "log10_prefactor": 14.1}, {"step": "W(CH2)(CH3)* → W(CH3)* + CH2*", "rev-vdW-DF2": [0.05, 0.59, 8.0, 9.2, 10.0], "r²SCAN+rVV10": [0.03, 0.58, 8.1, 9.3, 10.1], "optB88-vdW": [-0.04, 0.51, 8.9, 9.9, 10.6], "RPBE": [-0.25, 0.35, 10.6, 11.3, 11.8], "bonds_at_the_saddle": "W–C 2.98 Å", "log10_prefactor": 14.4}, {"step": "W(CH3)* → W(CH2)* + H*", "rev-vdW-DF2": [-0.41, 0.39, 8.5, 9.0, 9.4], "r²SCAN+rVV10": [-0.53, 0.47, 7.7, 8.3, 8.8], "optB88-vdW": [-0.24, 0.49, 7.5, 8.1, 8.6], "RPBE": [0.02, 0.7, 5.2, 6.3, 7.1], "bonds_at_the_saddle": "C–H 1.56 Å", "log10_prefactor": 12.5}, {"step": "W(CH2)* → W* + CH2*", "rev-vdW-DF2": [-0.39, 0.22, 10.5, 10.8, 11.1], "r²SCAN+rVV10": [-0.41, 0.2, 10.6, 11.0, 11.2], "optB88-vdW": [-0.41, 0.21, 10.5, 10.9, 11.2], "RPBE": [-0.43, 0.22, 10.4, 10.8, 11.1], "bonds_at_the_saddle": "W–C 3.13 Å", "log10_prefactor": 12.8}, {"step": "CH3* → CH2* + H*", "times": "4", "rev-vdW-DF2": [-0.43, 0.58, 8.4, 9.3, 10.0], "r²SCAN+rVV10": [-0.52, 0.62, 8.0, 8.9, 9.6], "optB88-vdW": [-0.39, 0.6, 8.1, 9.1, 9.7], "RPBE": [-0.39, 0.62, 8.0, 9.0, 9.7], "bonds_at_the_saddle": "C–H 1.69 Å", "log10_prefactor": 14.4}, {"step": "CH2* → CH* + H*", "times": "6", "rev-vdW-DF2": [-0.88, 0.18, 11.9, 12.1, 12.2], "r²SCAN+rVV10": [-1.08, 0.09, 12.8, 12.9, 12.9], "optB88-vdW": [-0.86, 0.22, 11.4, 11.7, 11.9], "RPBE": [-0.92, 0.15, 12.2, 12.3, 12.5], "bonds_at_the_saddle": "C–H 1.46 Å", "log10_prefactor": 13.7}, {"step": "CH* → C* + H*", "times": "6", "rev-vdW-DF2": [0.11, 1.28, 0.6, 2.8, 4.4], "r²SCAN+rVV10": [0.01, 1.27, 0.7, 2.9, 4.4], "optB88-vdW": [0.17, 1.33, 0.1, 2.3, 4.0], "RPBE": [0.25, 1.32, 0.2, 2.5, 4.1], "bonds_at_the_saddle": "C–H 1.58 Å", "log10_prefactor": 14.1}, {"step": "2 C* → C2*", "times": "3", "rev-vdW-DF2": [-0.17, 1.71, -4.8, -1.7, 0.5], "r²SCAN+rVV10": [-0.07, 1.87, -6.5, -3.1, -0.7], "optB88-vdW": [-0.24, 1.65, -4.1, -1.1, 1.0], "RPBE": [-0.37, 1.5, -2.5, 0.2, 2.2], "bonds_at_the_saddle": "C–C 2.04 Å", "log10_prefactor": 13.4}, {"step": "2 H* → H2*", "times": "9", "rev-vdW-DF2": [1.03, 1.07, 2.5, 4.6, 6.0], "r²SCAN+rVV10": [1.21, 1.23, 0.6, 3.0, 4.8], "optB88-vdW": [1.0, 1.05, 2.8, 4.7, 6.1], "RPBE": [1.01, 1.06, 2.7, 4.7, 6.1], "bonds_at_the_saddle": "H–H 1.05 Å", "log10_prefactor": 14.0}, {"step": "H2* → H2(g)", "times": "9", "rev-vdW-DF2": [0.43, 0.43, 10.3, 11.0, 11.5], "r²SCAN+rVV10": [0.58, 0.58, 8.8, 9.7, 10.4], "optB88-vdW": [0.37, 0.37, 11.0, 11.5, 11.9], "RPBE": [0.25, 0.25, 12.2, 12.6, 12.8], "log10_prefactor": 14.8}, {"step": "W* → W(s)", "reaction_energy_eV": {"rev-vdW-DF2": -1.3, "r²SCAN+rVV10": -1.36, "optB88-vdW": -1.22, "RPBE": -1.2}}]}, {"dose": "O3", "sum": "12 O3(g) + 3 C2* → 6 CO2(g) + 12 O2(g)", "steps": [{"step": "O3(g) → O2* + O*", "times": "12", "note": "No minimum was found for O3*, whose pieces stand for it.", "rev-vdW-DF2": [-7.22, 0.0, 5.1, 5.0, 5.0], "r²SCAN+rVV10": [-7.71, 0.0, 5.1, 5.0, 5.0], "optB88-vdW": [-7.33, 0.0, 5.1, 5.0, 5.0], "RPBE": [-6.45, 0.0, 5.1, 5.0, 5.0]}, {"step": "C2* + O* → CCO*", "times": "3", "rev-vdW-DF2": [2.29, 2.89, -17.4, -12.1, -8.3], "r²SCAN+rVV10": [2.57, 3.2, -20.7, -14.8, -10.6], "optB88-vdW": [2.31, 2.9, -17.4, -12.1, -8.3], "RPBE": [2.12, 2.87, -17.2, -11.9, -8.1], "bonds_at_the_saddle": "C–O 1.58 Å", "log10_prefactor": 13.4}, {"step": "CCO* → CO* + C*", "times": "3", "rev-vdW-DF2": [-0.27, 0.83, 4.9, 6.5, 7.6], "r²SCAN+rVV10": [-0.43, 0.89, 4.3, 6.0, 7.1], "optB88-vdW": [-0.26, 0.77, 5.6, 7.0, 8.0], "RPBE": [-0.22, 0.62, 7.2, 8.3, 9.2], "bonds_at_the_saddle": "C–C 1.76 Å", "log10_prefactor": 13.8}, {"step": "O2* → O2(g)", "times": "12", "rev-vdW-DF2": [1.62, 1.62, -0.9, 2.0, 4.0], "r²SCAN+rVV10": [1.41, 1.41, 1.3, 3.8, 5.5], "optB88-vdW": [1.65, 1.65, -1.2, 1.7, 3.7], "RPBE": [1.17, 1.17, 3.9, 5.9, 7.3], "log10_prefactor": 16.2}, {"step": "C* + O* → CO*", "times": "3", "rev-vdW-DF2": [1.85, 2.49, -13.0, -8.4, -5.2], "r²SCAN+rVV10": [2.06, 2.76, -15.9, -10.8, -7.2], "optB88-vdW": [1.81, 2.45, -12.6, -8.0, -4.9], "RPBE": [1.53, 2.36, -11.6, -7.2, -4.2], "bonds_at_the_saddle": "C–O 1.88 Å", "log10_prefactor": 13.5}, {"step": "CO* + O* → CO2*", "times": "6", "rev-vdW-DF2": [1.52, 1.69, -5.3, -2.2, 0.0], "r²SCAN+rVV10": [1.7, 1.89, -7.4, -3.9, -1.4], "optB88-vdW": [1.53, 1.68, -5.2, -2.1, 0.1], "RPBE": [1.56, 1.71, -5.5, -2.4, -0.1], "bonds_at_the_saddle": "C–O 1.69 Å", "log10_prefactor": 12.7}, {"step": "CO2* → CO2(g)", "times": "6", "rev-vdW-DF2": [1.63, 1.63, -0.7, 2.3, 4.4], "r²SCAN+rVV10": [1.89, 1.89, -3.5, 0.0, 2.4], "optB88-vdW": [1.58, 1.58, -0.2, 2.7, 4.7], "RPBE": [0.7, 0.7, 9.2, 10.4, 11.3], "log10_prefactor": 16.6}]}]}, "competing_reactions": {"fastest_steps_of_each_reactant_and_ligand": {"W(CH3)6*": [{"step": "W(CH3)6* → W(CH3)5* + CH3*", "values": "as above"}, {"step": "W(CH3)6* → W(CH2)(CH3)5* + H*", "rev-vdW-DF2": [-3.23, 0.41, 9.3, 9.9, 10.2], "r²SCAN+rVV10": [-3.65, 0.43, 9.1, 9.7, 10.1], "optB88-vdW": [-2.73, 0.47, 8.7, 9.3, 9.8], "RPBE": [-1.92, 0.58, 7.5, 8.3, 9.0], "bonds_at_the_saddle": "C–H 1.49 Å", "log10_prefactor": 13.5}, {"step": "W(CH3)6* + H* → W(CH3)5* + CH4*", "note": "Its top isn't a converged saddle, but is held where a learned potential's was. In DFT further bonds parted beyond its top.", "rev-vdW-DF2": [-3.4, 0.3, 9.3, 9.8, 10.2], "r²SCAN+rVV10": [-3.56, 0.31, 9.2, 9.7, 10.1], "optB88-vdW": [-3.08, 0.32, 9.1, 9.7, 10.1], "RPBE": [-2.66, 0.39, 8.3, 9.0, 9.5], "log10_prefactor": 12.5}, {"step": "W(CH3)6* → W(CH3)6(g)", "rev-vdW-DF2": [0.84, 0.84, 7.5, 9.0, 10.0], "r²SCAN+rVV10": [1.05, 1.05, 5.2, 7.1, 8.4], "optB88-vdW": [0.88, 0.88, 7.1, 8.7, 9.7], "RPBE": [-0.32, 0.0, 13.0, 13.1, 13.1], "log10_prefactor": 16.4}], "H2*": [{"step": "H2* → 2 H*", "rev-vdW-DF2": [-1.03, 0.04, 13.0, 13.1, 13.0], "r²SCAN+rVV10": [-1.21, 0.02, 13.0, 13.1, 13.1], "optB88-vdW": [-1.0, 0.06, 12.9, 12.9, 12.9], "RPBE": [-1.01, 0.05, 13.0, 13.0, 13.0], "bonds_at_the_saddle": "H–H 1.05 Å", "log10_prefactor": 13.4}, {"step": "H2* → H2(g)", "values": "as above"}], "CH3*": [{"step": "CH3* → CH2* + H*", "values": "as above"}, {"step": "CH3* + O* → CH2* + OH*", "rev-vdW-DF2": [0.86, 1.4, -0.7, 1.7, 3.4], "r²SCAN+rVV10": [0.89, 1.47, -1.5, 1.0, 2.8], "optB88-vdW": [0.88, 1.46, -1.4, 1.1, 2.9], "RPBE": [0.9, 1.45, -1.3, 1.2, 3.0], "bonds_at_the_saddle": "C–H 1.59 Å, H–O 1.21 Å", "log10_prefactor": 14.0}, {"step": "CH3* → CH3(g)", "rev-vdW-DF2": [2.71, 2.71, -11.5, -6.5, -3.1], "r²SCAN+rVV10": [2.76, 2.76, -11.9, -6.9, -3.4], "optB88-vdW": [2.58, 2.58, -10.0, -5.3, -2.1], "RPBE": [2.09, 2.09, -4.8, -1.1, 1.5], "log10_prefactor": 17.3}]}, "the_precursor_alone": {"about": "One dose and purge of the precursor on the clean face at 400 °C, in rev-vdW-DF2's simulation.", "gases_given_off_less_taken_up_per_nm2": {"H2(g)": 21, "W(CH3)6(g)": -2.3, "CH4(g)": 0.006}, "left_on_each_nm2": {"C2*": 7.0}, "one_of_its_routes": "W(CH3)6(g) → W(s) + 9 H2(g) + 3 C2*", "steps": [{"step": "W(CH3)6(g) → W(CH3)6*", "values": "as above"}, {"step": "W(CH3)6* → W(CH3)5* + CH3*", "values": "as above"}, {"step": "W(CH3)5* → W(CH3)4* + CH3*", "values": "as above"}, {"step": "W(CH3)4* → W(CH3)3* + CH3*", "values": "as above"}, {"step": "W(CH3)3* → W(CH3)2* + CH3*", "values": "as above"}, {"step": "W(CH3)2* → W(CH2)(CH3)* + H*", "values": "as above"}, {"step": "W(CH2)(CH3)* → W(CH3)* + CH2*", "values": "as above"}, {"step": "W(CH3)* → W(CH2)* + H*", "values": "as above"}, {"step": "W(CH2)* → W* + CH2*", "values": "as above"}, {"step": "CH3* → CH2* + H*", "times": "4", "values": "as above"}, {"step": "CH2* → CH* + H*", "times": "6", "values": "as above"}, {"step": "CH* → C* + H*", "times": "6", "values": "as above"}, {"step": "2 C* → C2*", "times": "3", "values": "as above"}, {"step": "2 H* → H2*", "times": "9", "values": "as above"}, {"step": "H2* → H2(g)", "times": "9", "values": "as above"}, {"step": "W* → W(s)", "values": "as above"}]}, "by_thermodynamics": {"about": "Each reactant's most favourable overall reaction by itself or with the film, whatever its rate, among the calculated solids and this network's gases, by rev-vdW-DF2's free energy at 300 °C.", "W(CH3)6": {"reaction": "5 W(s) + W(CH3)6(g) → 6 WC(s) + 9 H2(g)", "electronic energy, and free energy at 200, 300 and 400 °C with each gas at 1 bar, in eV": {"rev-vdW-DF2": [-3.92, -9.65, -10.49, -11.33], "r²SCAN+rVV10": [-2.99, -8.71, -9.55, -10.39], "optB88-vdW": [-3.48, -9.2, -10.04, -10.88], "RPBE": [-1.57, -7.3, -8.13, -8.98]}, "agreement": "The functionals agree on the sign at 300 °C, where they differ by up to 2.36 eV, or 25% of its mean size."}, "O3": {"reaction": "1.085 W(s) + O3(g) → 0.06383 W17O47(s)", "electronic energy, and free energy at 200, 300 and 400 °C with each gas at 1 bar, in eV": {"rev-vdW-DF2": [-10.59, -9.59, -9.39, -9.2], "r²SCAN+rVV10": [-11.29, -10.28, -10.08, -9.89], "optB88-vdW": [-11.06, -10.06, -9.86, -9.67], "RPBE": [-9.61, -8.6, -8.4, -8.21]}, "agreement": "The functionals agree on the sign at 300 °C, where they differ by up to 1.68 eV, or 18% of its mean size."}, "H2": "none"}, "decomposition_in_the_gas": {"method": "Single points in Gaussian bases in our DFT code, on PBE0-D3(BJ) structures, for the single steps that a search with the learned potential OrbMol-v2 found likeliest. Saddles have transition-state theory's rates, and bonds that break without one a ceiling, from rejoining at every collision. The rates are for 10 Pa of the vapour in 100 Pa of N2, and are forward ones alone, so less is lost where the products rejoin. Surfaces, chains and routes of several steps aren't counted, and can be far faster. Against 5 measured rates of silanes' and aluminium alkyls' eliminations at high pressure, the rates were off by a mean factor of 18.1 in ωB97M-V, 19.8 in PBE0-D3(BJ) and 86.0 in r²SCAN-D4. As free-energy barriers, in ωB97M-V, 8 differences between them of over 0.2 eV (0.68 on average) were 29% off, and 100% had the right sign. So ωB97M-V missed our pass mark (tenfold, with differences under 50% off and 85% right in sign). No transition metal's rate was checked, nor the slowing at low pressure. These rates aren't in the simulation.", "W(CH3)6": {"fastest_at_400_°C": "W(CH3)6 → W(CH3)5 + CH3", "log10 of a ceiling on the calculated channels' forward rate per second at 200, 300 and 400 °C": {"ωB97M-V": [3.1, 5.5, 6.3], "PBE0-D3(BJ)": [3.7, 5.7, 6.4], "r²SCAN-D4": [4.3, 5.9, 6.5], "ωB97M(2)": [1.8, 4.8, 6.1], "CCSD(T)": [2.6, 5.3, 6.2]}}, "O3": {"fastest_at_400_°C": "O3 → O2 + O", "log10 of a ceiling on the calculated channels' forward rate per second at 200, 300 and 400 °C": {"ωB97M-V": [0.5, 1.8, 2.7], "PBE0-D3(BJ)": [0.5, 1.8, 2.7], "r²SCAN-D4": [-1.4, 0.2, 1.4], "ωB97M(2)": [0.3, 1.6, 2.5], "CCSD(T)": [-1.6, 0.1, 1.3]}}, "H2": {"fastest_at_400_°C": "H2 → 2 H", "log10 of a ceiling on the calculated channels' forward rate per second at 200, 300 and 400 °C": {"ωB97M-V": [-39.8, -31.6, -25.8], "PBE0-D3(BJ)": [-38.0, -30.1, -24.5], "r²SCAN-D4": [-39.4, -31.3, -25.6], "ωB97M(2)": [-39.8, -31.6, -25.8], "CCSD(T)": [-40.2, -31.9, -26.1]}}}}, "simulated_growth": {"about": "Simulated every 25 °C. Growth is the metal's atoms a nm² in the last cycle, and counts from 0.15. It's unlimited, as in chemical vapour deposition, if it's over 30 or if a dose of the precursor by itself still deposits over a quarter as much after 200 to 1,900 s of it, on the shared steps, which lack any traps or routes that this cycle's add. That deposit may then still be changing, by tenfold or more. What one reactant deposits otherwise is named at about that share, and etching is a net loss of the metal. Such rates assume an endless supply of gas. Self-limited growth needn't be saturated, since the cycle may clear the residues that stop a reactant by itself. A window is where growth is self-limited, the metal's share of the deposit is within 9 at.% of the film's, the precursor doesn't go on depositing with its residues, and no foreign solid is named. One is named only if it's favoured at the end of every dose (in unlimited growth, of the precursor's), among the elements and the incomplete set of compounds, nearly all binary, that were calculated. The face also has to hold over one atom a nm² of each of its foreign elements, even if only in whole ligands, so a solid may be favoured within a window too. Of several, the one that gains most for each of its atoms is named, though another may be more stable. Where the cycles swing, and no solid passes that test in all of them, one that passes it in over half of them is named. All four functionals put every checked deposition from a halide, a carbonyl or RuO4 too far uphill, by about half of its enthalpy's mean size, so a lack of growth, or etching, may be false even where they agree.", "doubt": "The precursor's carbon has no sink in the model's main runs, so any that stays shuts the face, and limits the growth by assumption. A lack of deposition by the precursor alone, or a window's upper end, is therefore no sign that it's stable. In the other limit, if its carbon can also become graphite with no barrier, which may be too easy, the precursor alone first goes on depositing at 100 °C in rev-vdW-DF2. Only bare C atoms and chains become graphite, so any other fragments can jam the face, and delay that by over 100 K. At 75 °C in rev-vdW-DF2; 125 °C in r²SCAN+rVV10 the cycles don't settle, but swing, and their mean is given. Such swings need the model's uniform layer, and may not be real. Near or below the simulated amounts of O*, DFT's layers rebuild the face or react, so their saturation is unsure, and a real face may go on reacting. Whether rev-vdW-DF2 has a window rests on which adsorbates are assumed to crowd each other.", "rev-vdW-DF2": {"outcomes": {"50 to 75 °C": "no growth of W, with solid W17O47 favoured", "100 to 150 °C": "self-limited growth, with solid W17O47 favoured", "175 to 650 °C": "self-limited growth"}, "°C": [100, 150, 200, 250, 300, 350, 400], "W in a cycle": [2.8, 2.8, 2.7, 2.4, 2.3, 2.4, 2.4], "W from the precursor alone, with no sink for its carbon": [0, 0, 0, 0, 0, 0, 0], "W from the precursor alone, if its residues can form solids, and its carbon graphite, with no barrier": [0.99, 6.3, 6.4, 5.9, 5.5, 5.4, 5.5], "where_the_layer_swings_from_cycle_to_cycle_so_that_the_last_ones'_mean_is_given": "75 °C", "C left in broken ligands by its first dose": [14, 14, 13, 13, 14, 14, 14], "at_75_°C_where_the_cycles_give_no_growth": {"left_on_each_nm2": {"O*": 19, "H*": 13, "CHCHO*": 5.2, "CHCO*": 0.34}}}, "r²SCAN+rVV10": {"outcomes": {"50 °C": "self-limited growth, with solid W17O47 favoured", "75 °C": "no growth of W, with solid WO3 favoured", "100 °C": "no growth of W, with solid W17O47 favoured", "125 to 225 °C": "self-limited growth, with solid W17O47 favoured", "250 °C": "self-limited growth, with solid WO2 favoured", "275 °C": "self-limited growth", "300 to 325 °C": "self-limited growth, with solid WO2 favoured", "350 to 650 °C": "self-limited growth"}, "°C": [100, 150, 200, 250, 300, 350, 400], "W in a cycle": [0, 2.8, 2.7, 2.7, 2.3, 2.3, 2.4], "W from the precursor alone, with no sink for its carbon": [0, 0, 0, 0, 0, 0, 0], "W from the precursor alone, if its residues can form solids, and its carbon graphite, with no barrier": [0.026, 2.0, 8.6, 8.2, 7.7, 7.4, 7.4], "where_the_layer_swings_from_cycle_to_cycle_so_that_the_last_ones'_mean_is_given": "125 °C", "C left in broken ligands by its first dose": [14, 14, 14, 14, 14, 14, 14]}, "optB88-vdW": {"outcomes": {"50 to 250 °C": "self-limited growth, with solid W17O47 favoured", "275 to 650 °C": "self-limited growth"}, "°C": [100, 150, 200, 250, 300, 350, 400], "W in a cycle": [2.6, 2.7, 2.7, 2.5, 2.3, 2.4, 2.4], "W from the precursor alone, with no sink for its carbon": [0, 0, 0, 0, 0, 0, 0], "W from the precursor alone, if its residues can form solids, and its carbon graphite, with no barrier": [0.73, 4.9, 5.8, 5.2, 4.7, 4.4, 4.3], "C left in broken ligands by its first dose": [13, 14, 13, 13, 14, 14, 14]}, "RPBE": {"outcomes": {"50 to 150 °C": "no growth of W, with solid WO3 favoured", "175 to 425 °C": "no growth of W, with solid W17O47 favoured", "450 to 650 °C": "no growth of W"}, "°C": [100, 150, 200, 250, 300, 350, 400], "W in a cycle": [0, 0, 0, 0, 0, 0, 0], "W from the precursor alone, with no sink for its carbon": [0, 0, 0, 0, 0, 0, 0], "W from the precursor alone, if its residues can form solids, and its carbon graphite, with no barrier": [0, 0, 0, 0, 0, 0, 0], "C left in broken ligands by its first dose": [0, 0, 0, 0, 0, 0, 0.0089], "at_400_°C_where_the_cycles_give_no_growth": {"left_on_each_nm2": {"O*": 14}, "most_limiting_step": "W(CH3)6* → W(CH3)5* + CH3*, in the dose and purge of W(CH3)6. Its barrier on the bare face is 0.17 eV. Made ten times faster both ways, it raises the growth a few cycles later from 0.0015 to 0.014, the most of 26 tried that pile up no residue. Over the last 20 of 200 more cycles the mean growth is 0.014 with that haste, and 0.0015 without."}}, "rev-vdW-DF2, if every adsorbate crowds every other": {"50 to 150 °C": "no growth of W, with solid W17O47 favoured", "175 °C": "no growth of W, with solid C favoured", "200 to 650 °C": "no growth of W, with solid W17O47 favoured"}}, "one_simulated_cycle": {"about": "Cycle 3 of rev-vdW-DF2's simulation at 300 °C, on each nm². Only the largest amounts are given.", "doses": [{"dose": "W(CH3)6", "gases_given_off_less_taken_up": {"H2(g)": 21, "W(CH3)6(g)": -2.3, "CO2(g)": 0.023, "CO(g)": 0.013, "CH4(g)": 0.0057}, "left_after_its_purge": {"O*": 14, "C2*": 6.6, "C*": 0.56}}, {"dose": "O3", "gases_given_off_less_taken_up": {"O2(g)": 24000000, "O3(g)": -16000000, "CO2(g)": 14}, "left_after_its_purge": {"O*": 19}}, {"dose": "H2", "gases_given_off_less_taken_up": {"H2(g)": -5.3, "H2O(g)": 5.3}, "left_after_its_purge": {"O*": 14}}]}, "simulated_window_up_to_400_°C": {"rev-vdW-DF2": "175 to 400 °C", "r²SCAN+rVV10": "275 and 350 to 400 °C", "optB88-vdW": "275 to 400 °C", "RPBE": "none", "agreement": "The functionals disagree on whether there is one.", "rev-vdW-DF2, if every adsorbate crowds every other": "none", "what the precursor's own deposition leaves of each window if its carbon can also become graphite with no barrier": {"rev-vdW-DF2": "none", "r²SCAN+rVV10": "none", "optB88-vdW": "none"}, "caveat": "Within rev-vdW-DF2's window, a long dose of the precursor by itself favours solid C. It might go on decomposing on that solid, which the model can't show, so a real window may end far lower.", "solids_within_a_cycle": "At 300 °C rev-vdW-DF2 favours solid C after W(CH3)6, by 0.58 eV an atom; and W17O47 after O3, by 1.88 eV an atom; and W17O47 after H2, by 0.67 eV an atom. The model keeps such atoms on top, for another dose to remove, so a real film may be less pure, or that solid.", "self-limited growth, without the window's other conditions": {"rev-vdW-DF2": "100 to 400 °C", "r²SCAN+rVV10": "50 and 125 to 400 °C", "optB88-vdW": "50 to 400 °C", "RPBE": "none"}}}